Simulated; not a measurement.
{"step": "SiHBr2* → SiHBr* + Br*", "face": "C54-TiSi₂(111)", "about": "Part of a network of reactions for the thermal atomic layer deposition of TiSi2 on itself. The slab was cut from the crystal at rev-vdW-DF2's lattice (a = 4.805, b = 8.267, c = 8.541 Å), and is 6.9 Å thick, with its lowest 42% of atoms held and Si outermost. In rev-vdW-DF2 it had the lowest surface energy of 26 endings of 9 low-index faces that aren't polar, each in its smallest cell, at chemical potentials midway between those of the film's equilibria with its two neighbouring solids. In rev-vdW-DF2's tests of this slab with Cl, CO and an adatom, a finer k-mesh than the energies' moved an energy of adsorption by up to 0.01 eV (1.1%), a wider cell (where the site was the same) by 0.006 eV (0.5%), and more held layers by 0.04 eV (3.5%), where the percentages are of those energies' mean size. The film is taken to be this form of the crystal, though it may grow in another, or be amorphous.", "method": "Plane-wave PAW DFT in our DFT code. rev-vdW-DF2 made the structures and vibrations, from starts that learned potentials proposed, and r²SCAN+rVV10, optB88-vdW and RPBE are single points on those structures. optB88-vdW is close kin to rev-vdW-DF2, so their agreement shows little, and RPBE has no dispersion, so it binds large fragments too weakly. A star marks what is adsorbed. Each fragment is alone in its cell on a clean face, where a film that grows is crowded and rough. Energies are electronic, with no zero-point energy unless they say so. The slab is Ti24Si48, with its lowest 30 atoms held, in a cell of 1.36 nm² by 22.5 Å, with a dipole correction. Its k-mesh is 2×2 shifted for structures and 3×3 for energies, which are extrapolated from a Gaussian smearing of 0.2 eV. Each energy had a search for lower electronic states. rev-vdW-DF2's also tested for a magnet, and the other methods have spin only where it found one. Wavenumbers are with the slab held still, so by the reduced mass the stretch of a bond to one of its atoms is too low, by up to about half where that atom is much the lighter. Reactants and products are each at their lowest found, and apart, from runs that aren't among those timed here. Atoms count as bonded within 1.22 times the sum of their covalent radii plus 0.1 Å, and hollows of different stacking aren't told apart.", "search": "The learned potential PET-MAD began 18 scans and 40 guesses with the bonds half made, and refined the lowest, which it also tried at 24 other places. Another learned potential climbed from 32 copies of the lowest tops. DFT tried 3 of the lowest paths, and a lower one may exist. Moves between sites and conformers are taken to be faster than the step. One calculator jumped between all these structures, which is the likely cause of any warning on its trajectory's energy.", "known_errors": ["Against 15 barriers of small molecules on Ru, Rh, Ir and NiAl, derived from measurements (three are those of functionals that match molecular beams, one of them RPBE), the mean absolute error was 0.41 eV (46% of the mean size) in rev-vdW-DF2, 0.50 (55%) in r²SCAN+rVV10, 0.35 (39%) in optB88-vdW and 0.16 (18%) in RPBE. On average rev-vdW-DF2 put the 7 from the gas 0.56 eV (77%) too low, the 5 splittings on the surface 0.29 eV (31%) too low and the 3 recombinations 0.28 eV (22%) too high. In rev-vdW-DF2, 29 differences between them of over 0.2 eV (0.87 on average) were 58% off, and 86% had the right sign. So rev-vdW-DF2 missed our pass mark (0.2 eV and 25%, with differences under 50% off and 85% right in sign). RPBE met it. Trends between faces are barely tested. No measured case had a halogen, a precursor or a large ligand, or was on Mo or a silicide.", "A random 162 steps were searched again on PET-MAD alone, about three times as hard and from another seed. In rev-vdW-DF2 its top was over 0.1 eV lower (about 14% of a typical barrier) in 24, and that much higher in 11. Only 10 of the lower ones were converged saddles that lead to the products, and those were at most 0.5 eV lower.", "As a test of the program alone, VASP made r²SCAN+rVV10 single points on the same structures for 1099 steps of smaller fragments without spin. Its barriers differed from our DFT code's by a mean 0.004 eV (0.6% of their mean size), and by at most 0.03."], "outcome": "The top is a saddle that was converged on DFT's forces, with a negative curvature along its mode. DFT relaxations from its two sides gave the structures before and after it. Those could stop at 0.05 eV/Å, so either may be a shelf and no true minimum. The Si–Br distance is already 3.18 Å in the minimum before this saddle, which is past what counts as a bond. DFT also followed that first stretch, and its top lies 0.00 eV lower in rev-vdW-DF2, though that is no converged saddle.", "top_above_the_reactants_eV": {"rev-vdW-DF2": 0.1, "r²SCAN+rVV10": 0.08, "optB88-vdW": 0.1, "RPBE": 0.03, "range": "0.07 eV, of values near zero (0.02 eV without RPBE)"}, "reaction_energy_eV": {"rev-vdW-DF2": -0.15, "r²SCAN+rVV10": -0.21, "optB88-vdW": -0.11, "RPBE": -0.2, "range": "0.10 eV, 60% of their mean size (0.10 eV without RPBE)", "signs": "agree"}, "rates": {"about": "By transition-state theory, at kT/h over the highest in free energy of the top and the two sides, with no tunnelling, diffusion or count of equivalent paths. Where two fragments meet, a constant is per site, and is to be multiplied by both coverages. The adsorbate's atoms vibrate harmonically on a rigid slab, with imaginary modes and those under 50 cm⁻¹ raised to that, which understates the entropy of what is loosely bound.", "°C": [200, 300, 400], "forward": {"rev-vdW-DF2_zero_point_change_to_the_top_eV": -0.02, "rev-vdW-DF2_prefactor_over_the_top_at_300_°C_per_s": "2.4e+12", "log10_rate_constant_per_s": {"rev-vdW-DF2": [11.4, 11.6, 11.8], "r²SCAN+rVV10": [11.7, 11.8, 11.9], "optB88-vdW": [11.4, 11.6, 11.8], "RPBE": [12.2, 12.3, 12.3], "range": [0.8, 0.7, 0.5], "range_without_RPBE": [0.3, 0.2, 0.1]}}, "backward": {"rev-vdW-DF2_zero_point_change_to_the_top_eV": 0.0, "rev-vdW-DF2_prefactor_over_the_top_at_300_°C_per_s": "1.8e+12", "log10_rate_constant_per_s": {"rev-vdW-DF2": [9.6, 10.1, 10.4], "r²SCAN+rVV10": [9.2, 9.7, 10.1], "optB88-vdW": [10.0, 10.4, 10.7], "RPBE": [9.9, 10.3, 10.6], "range": [0.8, 0.7, 0.6], "range_without_RPBE": [0.8, 0.7, 0.6]}}}, "in_rev-vdW-DF2": {"apart": {"SiHBr2*": "Si to 1 Si and 1 Ti", "Br*": "Br to 1 Si and 1 Ti", "SiHBr*": "Si to 2 Si and 1 Ti"}, "along_the_path": {"before": {"eV_against_the_top_on_the_structures_mesh": 0.0, "parting_Si2–Br4_Å": 3.18, "bonded": "Si to 1 Si and 1 Ti; Br to 1 Si"}, "top": {"eV_against_the_top_on_the_structures_mesh": 0.0, "parting_Si2–Br4_Å": 3.65, "bonded": "Si to 1 Si and 1 Ti; Br to 1 Si"}, "after": {"eV_against_the_top_on_the_structures_mesh": -0.03, "parting_Si2–Br4_Å": 4.25, "bonded": "Si to 1 Si and 1 Ti; Br to 1 Si and 1 Ti"}}, "at_the_top": {"bonds_to_the_slab_Å": {"Si2–Ti(s)": [2.48], "Si2–Si(s)": [2.49], "Br4–Si(s)": [2.33]}, "own_bonds_Å": {"Br1–Si2": 2.27, "Si2–H3": 1.5}, "bader_charge_e": -0.74, "bader_charges_e": {"Br1": -0.65, "Si2": 1.12, "H3": -0.62, "Br4": -0.6}, "work_function_eV": {"clean": 4.68, "with_it": 4.99}, "d_band_centre_of_the_bonded_atoms_when_clean_eV": 1.13, "largest_move_of_a_slab_atom_Å": 0.17, "wavenumbers_cm-1": "15 24 34 35 85 146 167 249 403 492 730 2095", "structure_Å": "Br1 0.00 0.00 2.75; Si2 -1.04 1.53 1.44; H3 -1.81 2.32 2.46; Br4 0.92 4.50 2.27; Ti(s) -0.91 1.97 -1.00; Si(s) -2.58 0.18 0.05; Si(s) 0.32 3.99 0.07"}}, "doubts": ["Some of these results are doubtful; see the notes after them."], "notes_on_the_results": {"doubts": ["On a rigid slab the saddle has no imaginary mode, so its lowest one is left out of the rates."]}, "run_times": ["a search for a fragment's poses with the learned potential PET-MAD (76 atoms): 380 s on 16 vCPUs (AMD EPYC).", "a search for a step's saddles with the learned potential PET-MAD (76 atoms): 582 s on 16 vCPUs (AMD EPYC).", "rev-vdW-DF2 search for a saddle and its ends in our DFT code, with the learned potential PET-MAD choosing the steps, 3 runs (76 atoms): 354 to 544 s each on 16 vCPUs (AMD EPYC).", "rev-vdW-DF2 relaxation of a slab in our DFT code (72 atoms): 25 s on 16 vCPUs (AMD EPYC).", "rev-vdW-DF2 single point on a slab in our DFT code, with a search for lower electronic states, 3 runs (72 to 76 atoms): 15 to 315 s each on 16 vCPUs (AMD EPYC).", "r²SCAN+rVV10 single point on a slab in our DFT code, with a search for lower electronic states, 2 runs (72 to 76 atoms): 68 to 100 s each on 16 vCPUs (AMD EPYC).", "optB88-vdW single point on a slab in our DFT code, with a search for lower electronic states, 2 runs (72 to 76 atoms): 23 to 36 s each on 16 vCPUs (AMD EPYC).", "RPBE single point on a slab in our DFT code, with a search for lower electronic states, 2 runs (72 to 76 atoms): 31 to 39 s each on 16 vCPUs (AMD EPYC).", "searches for saddles and their ends with a learned potential, and not DFT (76 atoms): 8 s on one shared H100.", "rev-vdW-DF2 force constants of an adsorbate by finite differences in our DFT code (76 atoms): 352 s on 16 vCPUs (AMD EPYC)."]}